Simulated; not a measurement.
{"formula": "YRhGa5", "space_group": "P4/mmm", "property": "relaxed structure and formation energy", "method": {"name": "r²SCAN", "program": "dft", "known_error": "On alloys and other crystals with few anions or none in our tests, it missed measured formation enthalpies by 0.05 eV per atom and volumes by 1.5% on average. Its competing phases and elements may have used any of our builds. Put on one zero, their energies agreed within 0.13 meV per atom in nine of ten, but about one magnetic run in fifty ended in another state."}, "notes": ["A learned potential took the relaxation's first steps, and DFT finished it. No distortion of lower symmetry was looked for, except any that an order of spins or orbitals brings, so the crystal may be unstable against one.", "The hull is built from a list of measured and predicted phases of these elements, in the same method. Most of those were relaxed by a learned potential and then loosely by DFT, which in a few left the potential's cell as it was.", "In our tests the cohesive energies of 22 transition metals missed by 0.4 eV per atom on average, and a compound carries its elements' errors in proportion.", "The states at the Fermi level are averaged over about 0.1 eV.", "A label such as Ga1 counts that element's sites, in the structure's order.", "The formation energy is relative to hcp Y (ferromagnetic in r²SCAN, unlike the real metal; the moments lower that metal by about 40 meV per Y atom), fcc Rh and α-Ga.", "Our list of phases has no other structure of this formula, so none was compared."], "values": {"formation_energy_eV_per_atom": -0.618, "energy_above_hull_meV_per_atom": 14, "cohesive_energy_eV_per_atom": 4.01, "band_gap_eV": 0.0, "states_at_fermi_level_per_eV_per_atom": 0.26, "unenhanced_sommerfeld_coefficient_mJ_per_K2_per_mol_of_atoms": 0.6, "density_g_per_cm3": 7.14, "volume_Å3_per_atom": 17.95, "magnetic_order": "none", "dimensions_of_bonding": 3, "is_polar": false, "nearest_neighbours_Å": {"Rh–Ga": 2.53, "Ga–Ga": 2.67, "Y–Ga": 2.99}, "neighbours": {"Y": "12 Ga (8 at 2.99 and 4 at 3.03 Å) and 2 Rh at 3.41 Å", "Rh": "8 Ga at 2.53 Å and 2 Y at 3.41 Å", "Ga1": "8 Ga at 2.99 Å and 4 Y at 3.03 Å [cuboctahedron]", "Ga2": "2 Rh at 2.53 Å, 7 Ga (1 at 2.67, 2 at 2.99 and 4 at 3.03 Å) and 2 Y at 2.99 Å"}, "lowest_mixture_of_other_formulas": [{"formula": "Y4Rh3Ga16", "space_group": "P4/mmm", "share_of_atoms": 0.747, "formation_energy_eV_per_atom": -0.686, "structure_is_by_analogy": true}, {"formula": "Rh4Ga21", "space_group": "Cmce", "share_of_atoms": 0.162, "formation_energy_eV_per_atom": -0.308, "structure_is_from": "the Materials Project"}, {"formula": "Y2Rh3Ga9", "space_group": "Cmcm", "share_of_atoms": 0.091, "formation_energy_eV_per_atom": -0.766, "structure_is_from": "the Materials Project"}], "energy_above_that_mixture_meV_per_atom": 14}, "structure": {"cell": {"a": 4.292, "c": 6.822}, "sites": [["Y", "1a", 0, 0, 0], ["Rh", "1b", 0, 0, 0.5], ["Ga", "1c", 0.5, 0.5, 0], ["Ga", "4i", 0, 0.5, 0.3044]], "relaxed_in": "r²SCAN", "before_relaxation": {"source": "a calculated one from the Open Quantum Materials Database", "space_group": "P4/mmm", "cell": {"a": 4.327, "c": 6.872}, "sites": [["Y", "1a", 0, 0, 0], ["Rh", "1b", 0, 0, 0.5], ["Ga", "1c", 0.5, 0.5, 0], ["Ga", "4i", 0, 0.5, 0.3026]]}}, "notes_on_the_results": {"notes": ["The relaxed crystal is itself among the listed phases, one built by analogy with a form of YCoGa₅.", "No lower state came from starting with parallel or opposed spins."]}, "run_times": {"relaxation_and_ground_state": ["The learned potential PET-MAD, first guess at the structure, which DFT may not use (7 atoms): 13 s on 4 vCPUs (AMD EPYC).", "r²SCAN single point, 9 runs: from 6 s (7 atoms, 256 k-points, light settings) to 24 s (14 atoms, 128 k-points, spin-polarised, light settings) on 4 vCPUs (AMD EPYC), summing to 2.1 min.", "r²SCAN relaxation (7 atoms, 294 k-points, 5 steps): 13 s on 4 vCPUs (AMD EPYC).", "r²SCAN single point with band energies (7 atoms, 384 k-points, bands at 179 k-points): 11 s on 4 vCPUs (AMD EPYC).", "Together these used 11 vCPU-minutes."]}}